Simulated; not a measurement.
{"formula": "Pt12AgGa3", "space_group": "P4/mmm", "property": "orbital make-up of the electronic states", "method": {"name": "r²SCAN, with Löwdin's projections of the states", "program": "our DFT code", "known_error": "In our tests on 61 crystals, our DFT code and VASP agreed within 0.05 eV on a centre and 1 point on a share nine times in ten, but another choice of orbitals often changes a share by 10 to 60% of itself, and typically moves a centre by 0.1 eV, or by 0.3 for an early metal's d and 0.7 for a metal's p."}, "notes": ["Our DFT code projects the states on free atoms' orbitals, made orthogonal by Löwdin's method, and our own script averages over energy, so counts and shares are approximate.", "A shell's centre is the mean energy of the middle 80% of its filled states, over all its element's atoms, and its marks are the means around their 10% and 90% points. Its count includes its share of the bonds, so a formally empty shell has one too.", "Energies are from the Fermi level, and states are counted down to −12 eV, or −17 for Ga 4s and Ga 4p. A shell may have gaps between its marks, so its centre is a mean and needn't be a level. Weight in a distant band can pull a mark far out, and the centre too.", "Densities of states are of both spins, and are converged to about 5%, except beside narrow peaks and in dips. Those at the Fermi level are averaged over about 0.1 eV, so beside a steep edge they take in its tail.", "The rest of the states lies in shells that aren't named, such as most elements' outer s, or in no orbital, as between the atoms. Most metals' empty p shells aren't projected on, so their neighbours' counts and shares take in part of that weight.", "These states are calculated without spin–orbit coupling, which would split Pt 5d."], "values": {"filled_shells": {"Pt 5d": {"electrons_per_atom": 8.9, "centre_eV": -3.37, "lower_mark_eV": -6.0, "upper_mark_eV": -1.0}, "Ag 4d": {"electrons_per_atom": 9.8, "centre_eV": -4.45, "lower_mark_eV": -6.1, "upper_mark_eV": -1.9}, "Ga 4s": {"electrons_per_atom": 1.2, "centre_eV": -7.05, "lower_mark_eV": -9.8, "upper_mark_eV": -0.7}, "Ga 4p": {"electrons_per_atom": 2.1, "centre_eV": -5.03, "lower_mark_eV": -7.9, "upper_mark_eV": -1.8}}, "states_at_the_fermi_level_per_eV_per_atom": 0.9, "mean_states_per_eV_per_atom_in_ranges_from_the_fermi_level": {"−1.5 to 0 eV": 0.96, "−0.3 to 0 eV": 0.73, "0 to 0.3 eV": 0.76, "0 to 1.5 eV": 0.31}, "shares_at_the_fermi_level_percent": {"Pt 5d": 81, "Ga 4s": 4, "Ga 4p": 2, "Ag 4d": 2, "the rest": 11}, "states_at_the_fermi_level_per_eV_per_atom_of_its_element": {"Pt 5d": 0.97, "Ag 4d": 0.29, "Ga 4s": 0.18, "Ga 4p": 0.11}}, "structure": {"cell": {"a": 3.928, "c": 15.678}, "sites": [["Pt", "1a", 0, 0, 0], ["Pt", "1b", 0, 0, 0.5], ["Pt", "2g", 0, 0, 0.2533], ["Pt", "4i", 0, 0.5, 0.1304], ["Pt", "4i", 0, 0.5, 0.3759], ["Ag", "1c", 0.5, 0.5, 0], ["Ga", "1d", 0.5, 0.5, 0.5], ["Ga", "2h", 0.5, 0.5, 0.2505]], "relaxed_in": "r²SCAN", "starting_structure": "a calculated one from the Alexandria database"}, "ground_state": {"method": "r²SCAN", "program": "our DFT code", "energy_above_hull_meV_per_atom": 43, "magnetic_order": "none"}, "notes_on_the_results": {"notes": ["Within 1.5 eV of the Fermi level the density of states, per eV and atom and averaged over about 0.1 eV, is highest (1.69) at the lower end of that range. Within 1.5 eV of the Fermi level it is lowest (0.087) at +1.05 eV."]}, "run_times": {"this_property": ["Our DFT code, r²SCAN single point with density of states (16 atoms, 243 k-points, 1,445-point k-mesh for the density of states): 55 s on 16 vCPUs (Intel Xeon)."]}}